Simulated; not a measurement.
{"formula": "KAsF6", "space_group": "R-3m", "property": "relaxed structure and formation energy", "method": {"name": "r²SCAN", "program": "dft", "known_error": "On oxides and halides in our tests, it missed measured formation enthalpies by 0.07 eV per atom and volumes by 1% on average. Its competing phases and elements may have used one too. Put on one zero, their energies agreed within 0.13 meV per atom in nine of ten, but about one magnetic run in fifty ended in another state."}, "notes": ["A learned potential took the relaxation's first steps, and DFT finished it. No distortion of lower symmetry was looked for, except any that an order of spins or orbitals brings, so the crystal may be unstable against one.", "The hull is built from a list of measured and predicted phases of these elements, in the same method. Most of those were relaxed by a learned potential and then loosely by DFT, which in a few left the potential's cell as it was.", "The formation energy is relative to bcc K, black As (not its usual form) and F₂ molecules.", "The gap of a halide in r²SCAN is typically 25 to 35% too narrow, by our tests."], "values": {"formation_energy_eV_per_atom": -2.643, "energy_above_hull_meV_per_atom": 0, "cohesive_energy_eV_per_atom": 3.77, "band_gap_eV": 6.36, "gap_is_direct": true, "least_direct_gap_eV": 6.36, "density_g_per_cm3": 3.37, "volume_Å3_per_atom": 14.04, "magnetic_order": "none", "dimensions_of_bonding": 3, "is_polar": false, "nearest_neighbours_Å": {"As–F": 1.74, "K–F": 2.85}, "neighbours": {"K": "12 F (6 at 2.85 and 6 at 2.92 Å)", "As": "6 F at 1.74 Å [AsF₆ octahedron]", "F": "1 As at 1.74 Å and 2 K at 2.85 and 2.92 Å"}, "lowest_mixture_of_other_formulas": [{"formula": "K2(AsF6)F2", "space_group": "C2/m", "share_of_atoms": 0.458, "formation_energy_eV_per_atom": -2.446, "structure_is_from": "Alexandria"}, {"formula": "AsF5", "space_group": "P6_3/mmc", "share_of_atoms": 0.375, "formation_energy_eV_per_atom": -2.216, "structure_is_from": "the Materials Project"}, {"formula": "K2AsF5", "space_group": "Cmcm", "share_of_atoms": 0.167, "formation_energy_eV_per_atom": -2.694, "structure_is_by_analogy": true}], "energy_above_that_mixture_meV_per_atom": -242}, "measured": ["Measured at 291 K, in space group R-3: a = 7.348 Å and c = 7.274 Å (Peterková et al., Acta Crystallographica B, 1998; COD 2003120). The relaxed volume is 0.9% smaller. The relaxed crystal is more symmetric than the measured one: its cell's shape differs by strains of up to 1.4%, and its atoms are displaced by up to 0.16 Å.", "The measured highest infrared-active phonon that isn't an LO mode is 703 cm⁻¹, by infrared absorption, on a powder in a KBr pellet, for the crystal whose published structure has space group R-3 (Lawless, NASA CR-72640, 1970).", "The measured quadrupole coupling of its As atoms is 2.87 MHz, for ⁷⁵As, at 293 K, by nuclear magnetic resonance, on a powder, for the crystal whose published structure has space group R-3 (Faucher, thesis, 2016).", "Measured: volume 14.11 Å³/atom (diffraction)."], "structure": {"cell": {"a": 7.376, "c": 7.153}, "sites": [["K", "3a", 0, 0, 0], ["As", "3b", 0, 0, 0.5], ["F", "18h", 0.1104, 0.8896, 0.6424]], "relaxed_in": "r²SCAN", "before_relaxation": {"source": "a calculated one from the Materials Project", "space_group": "R-3m", "cell": {"a": 7.338, "c": 7.13}, "sites": [["K", "3a", 0, 0, 0], ["As", "3b", 0, 0, 0.5], ["F", "18h", 0.1113, 0.8887, 0.6432]]}}, "notes_on_the_results": {"notes": ["Another structure of this formula, a measured one (COD 2003120) in space group R-3, lies 2 meV per atom below the crystal, which counts as a tie, and its volume is about 2% smaller.", "The relaxed crystal is itself among the listed phases, one from the Materials Project, and the Materials Project or the COD lists a sample in its space group.", "No moments survive from a start with parallel spins.", "The band gap is direct, at Γ."]}, "run_times": {"relaxation_and_ground_state": ["The learned potential PET-MAD, first guess at the structure, which DFT may not use (8 atoms): 11 s on 4 vCPUs (Intel Xeon).", "r²SCAN single point, 2 runs (8 atoms): 9 s (100 k-points, spin-polarised) and 22 s (325 k-points) on 4 vCPUs (AMD EPYC).", "r²SCAN relaxation (8 atoms, 100 k-points, 6 steps): 19 s on 4 vCPUs (AMD EPYC).", "r²SCAN single point with band energies, 2 runs (8 atoms, 100 k-points): 6 s (bands at 3 k-points) and 10 s (bands at 82 k-points) on 4 vCPUs (AMD EPYC).", "Together these used 5.1 vCPU-minutes."]}}